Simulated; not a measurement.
{"formula": "As2Te3", "space_group": "R-3m", "property": "a calculation that gave no result", "of": {"calculation": "the electrons' response", "settings": {"functional": "hse06"}}, "method": {"name": "the electrons' response in HSE06, for the crystal as relaxed in r²SCAN+rVV10", "program": "dft"}, "notes": ["The remaining notes are on the crystal's structure and ground state.", "A real form can lie above another if it is made at high pressure or temperature. DFT can also misrank two forms, as r²SCAN puts rutile above anatase, and hcp Co above bcc.", "The ground state's two gaps alone don't show whether spin–orbit coupling has inverted the bands."], "caution": "The crystal's structure or ground state is in some doubt; see the notes after the results.", "structure": {"cell": {"a": 4.048, "c": 29.963}, "sites": [["As", "6c", 0, 0, 0.3949], ["Te", "3a", 0, 0, 0], ["Te", "6c", 0, 0, 0.2188]], "relaxed_in": "r²SCAN+rVV10", "starting_structure": "a calculated one from the Materials Project"}, "ground_state": {"method": "r²SCAN+rVV10", "program": "dft", "energy_above_hull_meV_per_atom": 17, "magnetic_order": "none"}, "notes_on_the_results": {"notes": ["It was stopped before it finished.", "The remaining notes are on the crystal's structure and ground state.", "The crystal lies 17 meV per atom above another structure of this formula, a measured one (COD 9017478) in space group C2/m, whose strongest bonds, judged by their lengths, form chains.", "In r²SCAN+rVV10, a gap as narrow as this crystal's is often half the real one, or less."]}, "run_times": {"this_calculation": ["HSE06 single point (5 atoms, 64 k-points): 25 s on 16 vCPUs (Intel Xeon).", "HSE06 DFPT permittivity and Born charges with their ground state (5 atoms, 64 k-points): 6.2 min on 16 vCPUs (AMD EPYC).", "HSE06 DFPT permittivity and Born charges with their ground state, unfinished (5 atoms, 392 k-points): 5.0 h on 16 vCPUs (AMD EPYC).", "Together these used 82 vCPU-hours."]}}